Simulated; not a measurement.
{"formula": "RbInI4", "space_group": "R3c", "property": "refractive index and optical absorption", "method": {"name": "r²SCAN+rVV10 by independent particles, moved to HSE06's gap, without excitons, local fields, phonons or spin–orbit coupling", "program": "dft", "known_error": "In our tests on 54 crystals with direct gaps over 1.2 eV, it missed the refractive index measured below the gap by 3% on average, while Abbe numbers were about a quarter too high, and absorption near the edge was often only half the measured."}, "notes": ["If p, d or f levels of I form a band edge, spin–orbit coupling mixes them, which can shrink the spread between polarisations.", "The onsets share the error of HSE06's gap. In our tests on 31 oxides and halides of Zn, Cd, Ga, In, Ge, Sn or Sb, HSE06's gap was nearly always narrower than the measured one, by 0.55 eV on average.", "The remaining notes are on the crystal's structure and ground state.", "The gap of a halide in r²SCAN+rVV10 is typically 25 to 35% too narrow, by our tests.", "With spin–orbit coupling a gap in r²SCAN+rVV10 is usually too narrow, so it needn't be nearer the real one than the gap without."], "caution": "Some of these results are doubtful; see the notes after them.", "values": {"refractive_index_at_long_wavelengths": 1.96, "electronic_permittivity": 3.84, "refractive_index_at_589_nm": 2.04, "refractive_index_at_589_nm_by_polarisation": {"across c": 2.05, "along c": 2.03}, "birefringence_at_long_wavelengths": 0.012, "birefringence_at_589_nm": 0.018, "abbe_number": 14, "onset_of_direct_absorption_at_1_per_μm_eV": 3.48, "onset_above_band_gap_eV": 0.01, "onset_of_direct_absorption_at_10_per_μm_eV": 3.7, "direct_absorption_at_589_nm_per_μm": 0, "efficiency_of_an_ideal_solar_cell_0.5_μm_thick_by_direct_absorption_percent": 1.3}, "structure": {"cell": {"a": 24.139, "c": 9.738}, "sites": [["Rb", "18b", 0.0084, 0.2145, 0], ["In", "18b", 0.0136, 0.1996, 0.5226], ["I", "18b", 0.0392, 0.115, 0.3934], ["I", "18b", 0.0448, 0.4928, 0.3423], ["I", "18b", 0.0607, 0.3876, 1.001], ["I", "18b", 0.1997, 0.4444, 0.3611]], "relaxed_in": "r²SCAN+rVV10", "starting_structure": "a measured one from the Crystallography Open Database"}, "ground_state": {"method": "r²SCAN+rVV10", "program": "dft", "energy_above_hull_meV_per_atom": 0, "magnetic_order": "none"}, "notes_on_the_results": {"notes": ["Every transition is moved up by 0.57 eV, which makes the least direct gap 3.47 eV, as in HSE06. That is also its band gap.", "The transition across r²SCAN+rVV10's least direct gap, at Γ, is allowed: its Kane energy 2|p|²/m is 2.08 eV, as a mean over polarisations (3.1 across c and 0.00 along c). That is summed over the 2 transitions within about 0.03 eV of the lowest.", "Some polarisation reaches 1 per μm at 3.47 eV, and at 3.61 eV all of them do, a spread of 0.14 eV. By axis, it is first reached at 3.47 eV across c and 3.61 eV along c.", "Up to 10 eV, the mean ε₂, smoothed by 0.1 eV, has peaks of 3.0 at 4.1 eV, 5.2 at 6.9 eV and 5.5 at 8.3 eV.", "Spin–orbit coupling, which is left out, narrows the least direct gap by 0.31 eV, and may move the onsets by as much. A solar cell's efficiency could be far from this one.", "The remaining notes are on the crystal's structure and ground state.", "Learned potentials relaxed some other structures of this formula and put them higher, and DFT didn't calculate them, so one may still be lower.", "The ground state's band edges weren't searched for again with spin–orbit coupling, so its gap with that may be too wide."]}, "run_times": {"this_property": ["HSE06 single point with band energies (36 atoms, 4 k-points, bands at 3 k-points): 6.0 min on 32 vCPUs (Intel Xeon).", "r²SCAN+rVV10 single point with independent-particle optics (36 atoms, 3×3×3 k-mesh, 536 bands, k·p interpolation between the k-points): 3.2 min on 16 vCPUs (Intel Xeon).", "r²SCAN+rVV10 single point with independent-particle optics (36 atoms, 3×3×3 k-mesh, 1 k-point for the optics, 100 empty bands): 2.1 min on 16 vCPUs (Intel Xeon).", "Together these used 4.6 vCPU-hours."]}}